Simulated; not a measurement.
{"formula": "Y7Ni2S2", "space_group": "Imm2", "property": "plasma frequency and Fermi velocity", "method": {"name": "r²SCAN", "program": "The DFT code and BoltzTraP2 26.3.1", "known_error": "In our tests on 28 metals, its plasma frequencies missed the measured ones by 13% in the median and were mostly too high, most of all in the magnets Fe and FeSn, at 1.7 and 2.6 times the measured."}, "notes": ["BoltzTraP2 interpolated the bands from 144 irreducible k-points. The sums over the Fermi surface are at 300 K, without spin–orbit coupling. The plasma frequency is Drude's, unscreened. All electrons are taken to have one mean free path λ, which isn't calculated. Correlations that make electrons heavier are left out.", "These are the figures of the magnetic order that is given, and can change much with that order."], "caution": "The crystal's structure or ground state is in some doubt; see the notes after the results.", "values": {"plasma_frequency_eV": 1.87, "rms_fermi_velocity_1e5_m_per_s": 2.24, "resistivity_times_mean_free_path_1e-16_ohm_m2": 35.1, "lowest_plasma_frequency_eV": 1.05, "highest_plasma_frequency_eV": 2.81, "resistivity_times_mean_free_path_along_best_axis_1e-16_ohm_m2": 16.8, "resistivity_times_mean_free_path_along_worst_axis_1e-16_ohm_m2": 85.2, "spin_polarisation_of_current_percent": 28}, "structure": {"cell": {"a": 3.743, "b": 14.96, "c": 9.345}, "sites": [["Y", "2a", 0, 0, 0], ["Y", "4d", 0, 0.1193, 0.3878], ["Y", "4d", 0, 0.3115, 0.5915], ["Y", "4d", 0, 0.3689, 0.2383], ["Ni", "4d", 0, 0.241, 0.8918], ["S", "2a", 0, 0, 0.6299], ["S", "2b", 0, 0.5, 0.7386]], "relaxed_in": "r²SCAN", "starting_structure": "a calculated one from the Open Quantum Materials Database"}, "ground_state": {"method": "r²SCAN", "program": "dft", "energy_above_hull_meV_per_atom": 65, "magnetic_order": "ferromagnetic", "kind_of_order_is_decided_in_this_method": false}, "notes_on_the_results": {"notes": ["The plasma frequency is 2.81 eV along a, 1.22 along b and 1.05 along c, with a root mean square of 1.87.", "The resistivity times λ is 16.8 × 10⁻¹⁶ Ω m² along a, 71.6 along b and 85.2 along c, with a harmonic mean of 35.1.", "The mean plasma frequency is 1.50 eV for the majority spin and 1.12 eV for the minority spin, which add in squares. In these sums the two spins have 0.41 and 0.23 states per eV and atom, with root-mean-square velocities of 2.23 and 2.25 × 10⁵ m/s. With one relaxation time, the current's spin polarisation is 28%, in favour of the majority spin.", "The remaining notes are on the crystal's structure and ground state.", "The magnetic order is undecided, since the lowest states are too close to rank with confidence. DFT often gives a metal weak moments that the real one lacks, so this one's may not be real."]}, "run_times": {"this_property": ["r²SCAN single point with band energies, 3 runs (11 atoms, 432 k-points, spin-polarised): from 67 s (bands at 66 k-points) to 91 s (bands at 320 k-points) on 16 vCPUs (AMD EPYC), summing to 3.8 min.", "BoltzTraP2, band interpolation and Boltzmann transport, 2 runs (11 atoms, 15 bands): 5 s (66 irreducible k-points) and 5 s (144 irreducible k-points) on 4 vCPUs (AMD EPYC).", "Together these used 62 vCPU-minutes."]}}